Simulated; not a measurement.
{"material": "amorphous Si₇₁La₁₉Sr₁₀ oxide", "nominal_atomic_percent": {"La": 6.77, "O": 64.35, "Si": 25.31, "Sr": 3.57}, "how_its_cells_were_made": "The learned potential PET-MAD-S 1.6 cooled 6 melts of about 100 atoms (starting temperature 3700 to 4400 K) at 81 to 96 K/ps, with its pressure corrected to DFT's, to 45% of their starting temperature, and then to 300 K in a few ps. VASP, in r²SCAN+rVV10 without spin, then relaxed each glass's atoms and volume at 0 K. Springs kept the hot anions from pairing. So fast a quench leaves more disorder than a real glass has, and the composition may really crystallise or unmix.", "cell": "Number 5 of 6. One cell's values scatter about the glass's.", "atoms_in_the_cell": {"La": 6, "O": 65, "Si": 26, "Sr": 4}, "structure": {"method": "A learned potential's quench, last relaxed in r²SCAN+rVV10 by our DFT code.", "cubic_cell_side_angstrom": 11.145, "positions_angstrom": {"La": [[3.24, 7.21, 5.15], [10.15, 8.75, 10.42], [4.46, 8.82, 2.43], [10.01, 11.07, 6.75], [2.5, 1.95, 2.9], [2.1, 4.24, 10.45]], "O": [[2.75, 9.92, 5.64], [2.15, 8.88, 3.3], [2.69, 4.1, 1.68], [9.66, 6.39, 0.71], [0.96, 7.09, 10.23], [7.38, 10.1, 5.35], [9.6, 7.36, 8.46], [2.29, 8.7, 0.82], [5.02, 10.76, 6.3], [3.23, 6.3, 0.4], [10.76, 3.91, 4.51], [9.09, 10.11, 8.62], [4.99, 7.48, 8.6], [5.04, 4.56, 0.94], [6.4, 10.09, 1.81], [5.6, 5.08, 9.01], [1.1, 3.87, 6.65], [4.32, 2.85, 10.26], [0.74, 2.06, 0.57], [10.94, 8.88, 1.63], [7.77, 3.6, 9.58], [6.27, 9.8, 8.88], [8.49, 3.16, 3.21], [5.19, 2.81, 7.66], [2.29, 3.74, 4.31], [8.26, 7.88, 4.25], [7.64, 7.83, 1.31], [4.45, 5.77, 6.61], [7.87, 5.28, 4.52], [9.23, 2.41, 0.39], [10.81, 4.26, 1.5], [1.93, 10.49, 8.13], [4.43, 1.93, 1.64], [1.42, 10.99, 1.75], [10.96, 10.87, 10.66], [3.73, 9.46, 9.69], [7.58, 5.23, 1.91], [1.03, 6.44, 1.63], [6.52, 1.51, 5.34], [9.41, 1.76, 5.26], [4.37, 10.8, 3.66], [2.37, 0.44, 10.53], [7.51, 6.09, 10.5], [10.63, 1.96, 2.77], [7.41, 0.41, 7.51], [4.06, 6.32, 2.89], [4.2, 0.67, 8.77], [3.03, 5.53, 8.81], [9.57, 6.42, 6.02], [1.27, 5.98, 5.26], [2.52, 2.64, 8.46], [0.35, 3.92, 9.07], [7.44, 7.81, 6.69], [5.95, 3.69, 3.53], [0.28, 9.4, 6.42], [5.62, 8.5, 11.06], [0.05, 1.62, 7.68], [3.23, 1.38, 5.13], [5.59, 8.21, 4.61], [2.35, 7.96, 7.2], [7.68, 1.01, 9.86], [7.9, 5.47, 7.87], [6.65, 2.53, 0.57], [7.93, 9.82, 10.73], [10.08, 6.21, 3.3]], "Si": [[6.53, 0.13, 6.15], [8.03, 6.34, 0.86], [7.16, 5.1, 9.28], [1.0, 0.43, 0.24], [7.35, 4.35, 3.27], [1.8, 9.43, 6.88], [10.7, 5.86, 1.86], [8.62, 6.88, 7.31], [7.87, 2.36, 10.66], [3.84, 11.04, 5.18], [6.95, 9.16, 0.65], [3.77, 5.32, 1.67], [7.06, 8.47, 5.21], [4.45, 5.98, 8.22], [9.82, 2.68, 4.04], [4.14, 2.28, 8.7], [1.85, 7.19, 0.4], [7.65, 10.67, 9.1], [10.54, 2.69, 1.29], [9.01, 6.46, 4.49], [5.06, 2.97, 0.59], [3.02, 10.83, 9.26], [1.26, 9.32, 2.04], [0.93, 2.91, 7.94], [1.08, 4.4, 5.11], [5.17, 8.79, 9.49]], "Sr": [[7.68, 2.89, 6.97], [0.7, 6.3, 7.79], [6.43, 1.12, 2.94], [4.48, 3.5, 5.49]]}}, "density": {"method": "The volume that VASP's r²SCAN+rVV10 gave after the learned potential's quench.", "known_error": "It was 4% from the measured density (root mean square) in 45 oxide glasses and dense films.", "g_per_cm3": 3.54}, "thermal_conductivity": {"method": "Calculated by the harmonic theory of Allen and Feldman, in r²SCAN+rVV10 without spin, by our plane-wave PAW DFT code. That relaxed the cell's atoms again at its volume, to 0.003 eV/Å, and found its force constants by perturbation theory, at 500 eV and Γ. They were interpolated to 4×4×4 wavevectors, with the long-ranged forces of the Born charges. A mode's diffusivity sums its couplings to the others by the heat flux, and we gave that sum's delta function a Gaussian's standard deviation of 1.3 meV, which is four spacings of the lower half of the modes. The modes have Bose–Einstein statistics, and the structure is frozen at every temperature. Anharmonicity, the long free paths of sound waves, any electrons' heat and a film's interfaces are left out.", "known_error": "It usually reads low, and it failed its check on films. For about 55 bulk oxide glasses at room temperature, it gave a median 0.8 of the measured value, and 0.65 to 1.1 for eight in ten. About a quarter of those were measured as diffusivities, which we multiplied by our own heat capacities. For 19 oxide and nitride films the median was 0.8 too, but that range was 0.5 to 1.6, and it predicted the changes between one laboratory's films no better than assuming none. In–Zn and In–Ga–Zn oxides read 0.45 to 0.75, and no oxide of Hf or Zr could be checked. Other temperatures are nearly unchecked, and the cold values can be much lower still, as Si₃N₄'s was at 100 K.", "at_300_k_w_per_m_k": 0.734, "along_x_y_and_z_at_300_k_w_per_m_k": [0.654, 0.815, 0.733], "by_temperature_w_per_m_k": {"100 K": 0.39, "150 K": 0.524, "200 K": 0.617, "250 K": 0.684, "300 K": 0.734, "400 K": 0.803, "500 K": 0.846, "600 K": 0.875}}, "dielectric_response": {"method": "Perturbation theory in r²SCAN+rVV10 by our DFT code, on a shifted 2×2×2 mesh, with the ions' part from the harmonic modes at Γ. One soft mode can dominate that part in a cell.", "known_error": "These weren't themselves checked against measurements. In 356 oxide cells both constants were a median 2% above those of a method in VASP, whose static constant erred by about 25% against measured oxides. That one was 1.6 to 1.8 times too high for five of nine films with much La or Zr, and only 0.4 to 0.6 of the four highest measured constants, those of Nb₂O₅, SrTa₂O₆, LaLuO₃ and a bismuth borate.", "electronic_dielectric_constant": 2.74, "static_dielectric_constant": 8.5, "mean_born_charges_e": {"La": 3.9, "O": -1.83, "Si": 3.29, "Sr": 2.46}}, "run_times": ["r²SCAN+rVV10 relaxation, perturbation theory with a field and Allen–Feldman sums in our DFT code (101 atoms): 542 s on 16 vCPUs (AMD EPYC)."]}